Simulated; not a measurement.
{"formula": "C10H8FNO2S", "space_group": "P-1", "property": "effective masses", "method": {"name": "r²SCAN+rVV10 without spin–orbit coupling or phonons, as the bare bands' conductivity masses, averaged over each edge's carriers at 300 K", "program": "The DFT code and BoltzTraP2 26.3.1"}, "notes": ["A carrier's mass is the harmonic mean over directions.", "The distance to the next band is the least at one k-point, among the states within 0.1 eV of the edge.", "A density-of-states mass gives the effective density of states at 300 K, and can lie under the conductivity mass where a band isn't parabolic.", "Values are capped at 50 mₑ. A heavier mass is only rough, and the interpolation's noise can make it far too light.", "Coordinates of k are in the reciprocal axes of the conventional cell.", "The remaining notes are on the crystal's structure and ground state.", "In a crystal of molecules, the gap in r²SCAN+rVV10 was typically 35 to 45% narrower than by G₀W₀ in our tests."], "values": {"electron_mass_mₑ": 6.8, "electron_masses_by_direction_mₑ": {"at 9° from [011]": 3.8, "at 5° from the normal to the bc plane": 7.5, "at 11° from [01−1]": 20}, "electron_density_of_states_mass_mₑ": 6.5, "effective_density_of_conduction_states_at_300_K_per_cm3": 4.1e+20, "conduction_bottom_at": "zone-boundary point k = (0, 0.5, 0)", "distance_to_the_next_conduction_band_eV": 0.05, "hole_mass_mₑ": 22, "hole_masses_by_direction_mₑ": {"along a": 7.9, "at 11° from c": "over 50", "at 6° from the normal to the ac plane": "over 50"}, "hole_density_of_states_mass_mₑ": 16, "effective_density_of_valence_states_at_300_K_per_cm3": 1.7e+21, "valence_top_at": "zone-boundary point k = (0.5, 0.5, 0)", "distance_to_the_next_valence_band_eV": 0.06}, "structure": {"cell": {"a": 7.183, "b": 8.344, "c": 8.449, "alpha": 73.09, "beta": 81.44, "gamma": 72.94}, "sites": [["C", "2i", 0.0483, 0.2818, 0.355], ["C", "2i", 0.0741, 0.1748, 0.5193], ["C", "2i", 0.0928, 0.5374, 0.6699], ["C", "2i", 0.1464, 0.6702, 0.7221], ["C", "2i", 0.242, 0.0392, 0.0494], ["C", "2i", 0.2718, 0.8749, 0.0272], ["C", "2i", 0.3093, 0.054, 0.1891], ["C", "2i", 0.3637, 0.7286, 0.145], ["C", "2i", 0.4038, 0.909, 0.3077], ["C", "2i", 0.429, 0.7457, 0.2849], ["H", "2i", 0.0483, 0.4302, 0.7588], ["H", "2i", 0.1373, 0.6553, 0.8543], ["H", "2i", 0.1715, 0.1535, 0.9576], ["H", "2i", 0.2245, 0.8646, 0.9157], ["H", "2i", 0.257, 0.7295, 0.648], ["H", "2i", 0.3868, 0.6005, 0.1273], ["H", "2i", 0.4583, 0.9231, 0.4143], ["H", "2i", 0.5009, 0.6318, 0.3764], ["O", "2i", 0.2165, 0.3919, 0.0679], ["O", "2i", 0.4224, 0.2624, 0.3109], ["N", "2i", 0.1028, 0.0885, 0.6524], ["S", "2i", 0.2682, 0.2606, 0.2205], ["F", "2i", 0.1841, 0.4966, 0.5283]], "relaxed_in": "r²SCAN+rVV10", "starting_structure": "a measured one from the Crystallography Open Database"}, "ground_state": {"method": "r²SCAN+rVV10", "program": "dft", "energy_above_hull_meV_per_atom": 372, "magnetic_order": "none"}, "notes_on_the_results": {"notes": ["Holes, whose edge lies at the zone-boundary point k = (0.5, 0.5, 0): 7.86 mₑ along a, 150 at 11° from c and 240 at 6° from the normal to the ac plane, with a harmonic mean of 21.7. Their density-of-states mass, with all bands and valleys, is 16.4 mₑ. At the edge's own wavevector, the next band lies 0.24 eV lower. Among the states within 0.1 eV of the edge, that vertical distance falls to about 0.06 eV."], "on_the_method": {"known_error": "We have no test on crystals of molecules or on bands as narrow as its electrons' and holes', whose masses depend strongly on the functional, and whose real carriers often hop as small polarons."}}, "run_times": {"this_property": ["r²SCAN+rVV10 single point with band energies, 5 runs (46 atoms, 24 k-points): from 8 s (bands at 1 k-point) to 40 s (bands at 320 k-points) on 16 vCPUs, summing to 2.0 min.", "BoltzTraP2, band interpolation and Boltzmann transport (46 atoms, 6 bands, 323 irreducible k-points): 3 s on 4 vCPUs (AMD EPYC).", "Together these used 33 vCPU-minutes."]}}